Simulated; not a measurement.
{"formula": "CrNiRh2", "space_group": "I4/mmm", "property": "plasma frequency and Fermi velocity", "method": {"name": "r²SCAN", "program": "The DFT code and BoltzTraP2 26.3.1", "known_error": "In our tests on 28 metals, its plasma frequencies missed the measured ones by 13% in the median and were mostly too high, most of all in the magnets Fe and FeSn, at 1.7 and 2.6 times the measured."}, "notes": ["BoltzTraP2 interpolated the bands from 5832 irreducible k-points. The sums over the Fermi surface are at 300 K, without spin–orbit coupling, averaged over magnetic domains. The plasma frequency is Drude's, unscreened. All electrons are taken to have one mean free path λ, which isn't calculated. Correlations that make electrons heavier are left out.", "These are the figures of the magnetic order that is given, and can change much with that order.", "The remaining notes are on the crystal's structure and ground state.", "r²SCAN puts the magnetic metals Cr, Fe and Co too low in energy beside many of their compounds, so one that has been made can seem unstable, most of all where that element is among its competing phases.", "r²SCAN can give a metal moments that are too large, or that the real one lacks, and can choose the wrong order."], "caution": "The crystal's structure or ground state is in some doubt; see the notes after the results.", "values": {"plasma_frequency_eV": 5.28, "rms_fermi_velocity_1e5_m_per_s": 3.65, "resistivity_times_mean_free_path_1e-16_ohm_m2": 6.88, "lowest_plasma_frequency_eV": 4.59, "highest_plasma_frequency_eV": 5.59, "resistivity_times_mean_free_path_along_best_axis_1e-16_ohm_m2": 6.16, "resistivity_times_mean_free_path_along_worst_axis_1e-16_ohm_m2": 8.99}, "structure": {"cell": {"a": 3.772, "c": 7.216}, "sites": [["Cr", "2a", 0, 0, 0], ["Ni", "2b", 0, 0, 0.5], ["Rh", "4d", 0, 0.5, 0.25]], "relaxed_in": "r²SCAN", "starting_structure": "a calculated one from the Alexandria database"}, "ground_state": {"method": "r²SCAN", "program": "dft", "energy_above_hull_meV_per_atom": 59, "magnetic_order": "antiferromagnetic", "kind_of_order_is_decided_in_this_method": false}, "notes_on_the_results": {"notes": ["The plasma frequency is 5.59 eV in the ab plane and 4.59 along c, with a root mean square of 5.28. On their own k-mesh, these sums have 1.03 states per eV and atom at the Fermi level.", "The resistivity times λ is 6.16 × 10⁻¹⁶ Ω m² in the ab plane and 8.99 along c, with a harmonic mean of 6.88.", "The remaining notes are on the crystal's structure and ground state.", "The magnetic order is undecided, since the lowest states are too close to rank with confidence."]}, "run_times": {"this_property": ["r²SCAN single point with band energies, 23 runs (8 atoms, 2,400 k-points, spin-polarised): from 18 s (bands at 310 k-points) to 85 s (bands at 531 k-points) on 16 vCPUs, summing to 21 min.", "BoltzTraP2, band interpolation and Boltzmann transport, 4 runs (8 atoms, 18 bands): from 6 s (150 irreducible k-points) to 43 s (2,191 irreducible k-points) on 4 vCPUs (AMD EPYC), summing to 65 s.", "BoltzTraP2, band interpolation and Boltzmann transport (8 atoms, 18 bands, 5,832 irreducible k-points): 2.3 min on 32 vCPUs (AMD EPYC).", "Together these used 6.9 vCPU-hours."]}}